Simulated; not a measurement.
{"formula": "CuAl5Te8", "space_group": "F-43m", "property": "Bader charges", "method": {"name": "r²SCAN+rVV10, with Bader's analysis of the density", "program": "our DFT code", "known_error": "In our tests on over 100 crystals, our DFT code's and VASP's mean charges of an element differed by 0.01 e in the median, and by about 0.3 e at most, in perchlorates, where our DFT code's match a calculation with all the electrons."}, "notes": ["Sites are numbered by element in the order of the structure's list, and are given only where an element's atoms differ by 0.05 e or more.", "A Bader charge is not an oxidation state: in a salt it's usually smaller, and in an alloy it also counts how the atoms share the space.", "Our own script averages the atoms' charges, and gives any maximum of the density on a bond between two like atoms of a non-metal or metalloid to those atoms.", "The values leave out spin–orbit coupling.", "The remaining notes are on the crystal's structure and ground state.", "r²SCAN+rVV10 puts Cu's and Ag's filled d levels too high, so such a compound's gap is typically 0.6 to 1.1 eV too narrow, and can close.", "With spin–orbit coupling a gap in r²SCAN+rVV10 is usually too narrow, so it needn't be nearer the real one than the gap without."], "caution": "The crystal's structure or ground state is in some doubt; see the notes after the results.", "structure": {"cell": {"a": 11.46}, "sites": [["Cu", "4a", 0, 0, 0], ["Al", "4c", 0.25, 0.25, 0.25], ["Al", "16e", 0.632, 0.632, 0.632], ["Te", "16e", 0.3837, 0.3837, 0.3837], ["Te", "16e", 0.8704, 0.8704, 0.8704]], "relaxed_in": "r²SCAN+rVV10", "starting_structure": "a calculated one from the Alexandria database"}, "values": {"mean_charges_e": {"Cu": 0.24, "Al": 1.96, "Te": -1.25}, "charges_of_unlike_sites_e": {"Te1": -1.3, "Te2": -1.21}, "mean_basin_volumes_Å3": {"Cu": 17.3, "Al": 7.8, "Te": 40.0}}, "ground_state": {"method": "r²SCAN+rVV10", "program": "our DFT code", "energy_above_hull_meV_per_atom": 59, "magnetic_order": "none"}, "notes_on_the_results": {"notes": ["The remaining notes are on the crystal's structure and ground state.", "The crystal lies 59 meV per atom above another structure of this formula, one built by analogy with a form of CuIn₅Te₈, in space group C2."]}, "run_times": {"this_property": ["Our DFT code, r²SCAN+rVV10 single point with Bader charges (14 atoms, 5×5×5 k-mesh): 27 s on 4 vCPUs (AMD EPYC)."]}}